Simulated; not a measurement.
{"formula": "SrZn2P2", "space_group": "P-3m1", "property": "quasiparticle band gap", "method": {"name": "G₀W₀ from r²SCAN, without phonons or spin–orbit coupling, but for the values that name the coupling", "program": "dft", "known_error": "In our tests on 44 semiconductors without heavy atoms, none an oxide, G₀W₀ from r²SCAN missed the measured band gap by 0.15 eV on average, and was more often too wide."}, "notes": ["For the gap with spin–orbit coupling, each band edge is moved as the coupling moves it in r²SCAN.", "The DFT code gives the quasiparticle levels, and our own scripts extrapolate them in plane waves and k-points and interpolate them onto a denser mesh of k-points."], "structure": {"cell": {"a": 4.08, "c": 7.103}, "sites": [["Sr", "1a", 0, 0, 0], ["Zn", "2d", "1/3", "2/3", 0.3708], ["P", "2d", "1/3", "2/3", 0.7243]], "relaxed_in": "r²SCAN", "starting_structure": "a calculated one from the Materials Project"}, "values": {"band_gap_eV": 1.67, "gap_type": "indirect", "valence_top_at": "Γ", "conduction_bottom_at": "M", "least_direct_gap_eV": 1.89, "least_direct_gap_at": "Γ", "numerical_error_eV": 0.06, "quasiparticle_weight_at_valence_top": 0.77, "quasiparticle_weight_at_conduction_bottom": 0.79, "gap_between_the_same_states_in_r²SCAN_eV": 1.09, "gap_between_the_same_states_with_bare_exchange_eV": 6.4, "band_gap_with_spin_orbit_eV": 1.66, "least_direct_gap_with_spin_orbit_eV": 1.87}, "measured": ["The measured least direct gap is 1.81 eV, at 298 K, by photoluminescence, on a film (Pike et al., Chemistry of Materials, 2025).", "A measured gap includes the effects of vibrations and of spin–orbit coupling, which usually narrow it, and an optical one is lower again by the exciton's binding. Where the gap is indirect, a value that isn't said to be direct or indirect may be the lowest direct gap.", "Measured: band gap 1.7 eV (powder, diffuse reflectance).", "Measured: smallest direct gap 1.89 eV (powder, diffuse reflectance)."], "ground_state": {"method": "r²SCAN", "program": "dft", "energy_above_hull_meV_per_atom": 0, "band_gap_eV": 1.09, "magnetic_order": "none"}, "notes_on_the_results": {"notes": ["On 144 k-points, with the screening and the empty bands cut off at 100 eV, G₀W₀'s gap is an unconverged 1.54 eV. Extrapolating the mesh, from 72 and 144 points, changes that by +0.03 eV. Extrapolating the basis, by runs with harder PAW files and cutoffs of up to 400 eV on a coarser mesh, and by a remainder that is fitted to higher cutoffs in small cells, changes it by +0.10 eV. The numerical error is about ±0.06 eV, mostly from the basis.", "Spin–orbit coupling changes r²SCAN's gap by under 0.02 eV."]}, "run_times": {"this_property": ["G₀W₀@r²SCAN quasiparticle energies with their ground state, 5 runs (5 atoms): from 6 s (2×2×2 k-mesh, 255 bands, 100 eV screening cutoff) to 41 s (144 k-points, 255 bands, 100 eV screening cutoff) on 4 vCPUs (AMD EPYC), summing to 1.7 min.", "G₀W₀@r²SCAN quasiparticle energies with their ground state (5 atoms, 2×2×2 k-mesh, 1,890 bands, 400 eV screening cutoff): 25 s on 16 vCPUs (AMD EPYC).", "r²SCAN single point with band energies (5 atoms, 144 k-points, bands at 24 k-points): 5 s on 4 vCPUs (AMD EPYC).", "r²SCAN+SOC single point with band energies (5 atoms, 144 k-points, with a search for the band edges over many further k-points): 6 s on 16 vCPUs (AMD EPYC).", "Together these used 15 vCPU-minutes."]}}